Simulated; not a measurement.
{"formula": "Ca2AgAu4Al3", "space_group": "P-4m2", "property": "relaxed structure and formation energy", "method": {"name": "r²SCAN", "program": "our DFT code", "known_error": "On alloys and other crystals with few anions or none in our tests, it missed measured formation enthalpies by 0.05 eV per atom and volumes by 1.5% on average. Its competing phases and elements may have used any of our builds. Put on one zero, their energies agreed within 0.13 meV per atom in nine of ten, but about one magnetic run in fifty ended in another state."}, "notes": ["A learned potential took the relaxation's first steps, and DFT finished it. No distortion of lower symmetry was looked for, except any that an order of spins or orbitals brings, so the crystal may be unstable against one.", "The values with spin–orbit coupling rest on a further run, with no atom moved. All the others leave it out. In our tests on six compounds, our DFT code and VASP differed by 0.01 eV per atom on average in the coupling's effect on the formation energy.", "The hull is built from a list of measured and predicted phases of these elements, in the same method. Most of those were relaxed by a learned potential and then loosely by DFT, which in a few left the potential's cell as it was.", "In our tests the cohesive energies of 22 transition metals missed by 0.4 eV per atom on average, and a compound carries its elements' errors in proportion.", "The states at the Fermi level are averaged over about 0.1 eV.", "A label such as Au1 counts that element's sites, in the structure's order.", "The formation energy is relative to fcc Ca, fcc Ag, fcc Au and fcc Al.", "Our list of phases has no other structure of this formula, so none was compared."], "values": {"formation_energy_eV_per_atom": -0.589, "energy_above_hull_meV_per_atom": 53, "cohesive_energy_eV_per_atom": 3.74, "band_gap_eV": 0.0, "states_at_fermi_level_per_eV_per_atom": 0.41, "unenhanced_sommerfeld_coefficient_mJ_per_K2_per_mol_of_atoms": 0.97, "density_g_per_cm3": 8.5, "volume_Å3_per_atom": 20.64, "magnetic_order": "none", "formation_energy_with_spin_orbit_eV_per_atom": -0.61, "band_gap_with_spin_orbit_eV": 0.0, "states_at_fermi_level_with_spin_orbit_per_eV_per_atom": 0.41, "dimensions_of_bonding": 3, "is_polar": false, "nearest_neighbours_Å": {"Au–Al": 2.47, "Ag–Au": 2.71, "Ca–Au": 3.28}, "neighbours": {"Ca": "8 Au (4 at 3.28 and 4 at 3.46 Å), 6 Al (4 at 3.37 and 2 at 3.49 Å) and 2 Ag at 3.49 Å", "Ag": "4 Au at 2.71 Å, 4 Al at 3.09 Å and 4 Ca at 3.49 Å [distorted cuboctahedron]", "Au1 and Au2": "4 Al at 2.56 Å, 4 Au at 3.09 Å and 4 Ca at 3.46 Å [distorted cuboctahedron]", "Au3": "3 Al (1 at 2.47 and 2 at 2.71 Å), 2 Ag at 2.71 Å and 4 Ca at 3.28 Å", "Al1": "4 Au at 2.71 Å, 4 Ag at 3.09 Å and 4 Ca at 3.49 Å [distorted cuboctahedron]", "Al2": "5 Au (1 at 2.47 and 4 at 2.56 Å) and 4 Ca at 3.37 Å"}, "lowest_mixture_of_other_formulas": [{"formula": "CaAu2Al2", "space_group": "P4/nmm", "share_of_atoms": 0.5, "formation_energy_eV_per_atom": -0.689, "structure_is_by_analogy": true}, {"formula": "CaAu2Al", "space_group": "Pnma", "share_of_atoms": 0.4, "formation_energy_eV_per_atom": -0.745, "structure_is_from": "our own calculations"}, {"formula": "Ag", "share_of_atoms": 0.1}], "energy_above_that_mixture_meV_per_atom": 53}, "structure": {"cell": {"a": 4.367, "c": 10.82}, "sites": [["Ca", "2g", 0, 0.5, 0.2516], ["Ag", "1a", 0, 0, 0], ["Au", "1c", 0.5, 0.5, 0.5], ["Au", "1d", 0, 0, 0.5], ["Au", "2g", 0, 0.5, 0.8512], ["Al", "1b", 0.5, 0.5, 0], ["Al", "2g", 0, 0.5, 0.6232]], "relaxed_in": "r²SCAN", "before_relaxation": {"source": "a calculated one from the Alexandria database", "space_group": "P-4m2", "cell": {"a": 4.372, "c": 11.046}, "sites": [["Ca", "2g", 0, 0.5, 0.2501], ["Ag", "1a", 0, 0, 0], ["Au", "1c", 0.5, 0.5, 0.5], ["Au", "1d", 0, 0, 0.5], ["Au", "2g", 0, 0.5, 0.8491], ["Al", "1b", 0.5, 0.5, 0], ["Al", "2g", 0, 0.5, 0.6247]]}}, "notes_on_the_results": {"notes": ["No lower state came from starting with parallel spins."]}, "run_times": {"relaxation_and_ground_state": ["The learned potential PET-MAD, first guess at the structure, which DFT may not use (10 atoms): 9 s on 4 vCPUs (AMD EPYC).", "Our DFT code, r²SCAN single point, 5 runs (10 atoms): from 15 s (192 k-points, light settings) to 27 s (432 k-points) on 4 vCPUs (AMD EPYC), summing to 1.9 min.", "Our DFT code, r²SCAN relaxation, 2 runs (10 atoms, 5 steps): 10 s (196 k-points) and 20 s (432 k-points) on 16 vCPUs (AMD EPYC).", "Our DFT code, r²SCAN single point with band energies (10 atoms, 256 k-points, bands at 121 k-points): 17 s on 16 vCPUs (AMD EPYC).", "Our DFT code, r²SCAN single point with density of states (10 atoms, 147 k-points, 1,176-point k-mesh for the density of states): 13 s on 16 vCPUs (AMD EPYC).", "Our DFT code, r²SCAN+SOC single point with density of states (10 atoms, 147 k-points, 1,176-point k-mesh for the density of states): 47 s on 16 vCPUs (AMD EPYC).", "Together these used 37 vCPU-minutes."]}}